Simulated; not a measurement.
{"formula": "Na4YSc3Se8", "space_group": "R-3m", "property": "Bader charges", "method": {"name": "r²SCAN, with Bader's analysis of the density", "program": "our DFT code", "known_error": "In our tests on over 100 crystals, our DFT code's and VASP's mean charges of an element differed by 0.01 e in the median, and by about 0.3 e at most, in perchlorates, where our DFT code's match a calculation with all the electrons."}, "notes": ["A Bader charge is not an oxidation state: in a salt it's usually smaller, and in an alloy it also counts how the atoms share the space.", "Our own script averages the atoms' charges, and gives any maximum of the density on a bond between two like atoms of a non-metal or metalloid to those atoms.", "The remaining notes are on the crystal's structure and ground state.", "The gap in r²SCAN is typically 20 to 30% too narrow, by our tests."], "structure": {"cell": {"a": 7.962, "c": 20.681}, "sites": [["Na", "3a", 0, 0, 0], ["Na", "9e", 0.5, 0, 0], ["Y", "3b", 0, 0, 0.5], ["Sc", "9d", 0.5, 0, 0.5], ["Se", "6c", 0, 0, 0.2393], ["Se", "18h", 0.1614, 0.8386, 0.0921]], "relaxed_in": "r²SCAN", "starting_structure": "a calculated one from the Alexandria database"}, "values": {"mean_charges_e": {"Na": 0.86, "Y": 1.96, "Sc": 1.83, "Se": -1.36}, "mean_basin_volumes_Å3": {"Na": 9.5, "Y": 14.7, "Sc": 10.9, "Se": 36.6}}, "ground_state": {"method": "r²SCAN", "program": "our DFT code", "energy_above_hull_meV_per_atom": 8, "magnetic_order": "none"}, "run_times": {"this_property": ["Our DFT code, r²SCAN single point with Bader charges (16 atoms, 5×5×5 k-mesh): 34 s on 4 vCPUs (Intel Xeon)."]}}